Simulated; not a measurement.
{"subject": "cubic SrTiO₃ with Y on 12.5% of the Sr sites (2.1×10²¹ cm⁻³)", "series": ["Dopants on 12.5% of the Sr sites of cubic SrTiO₃ (2.1×10²¹ cm⁻³)", "Y on Sr in cubic SrTiO₃"], "host": {"name": "cubic SrTiO₃", "space_group": "Pm-3m", "conventional_vectors_ang": {"a": [3.907, 0.0, 0.0], "b": [0.0, 3.907, 0.0], "c": [0.0, 0.0, 3.907]}, "about": "Its lattice was relaxed beforehand in our DFT code, with r²SCAN. It's kept cubic, as at room temperature, though its octahedra would turn at 0 K.", "conduction_edge_at": "Γ", "valence_edge_at": "R"}, "cell": {"about": "One neutral dopant in a periodic cell with the undoped lattice, so the dopants form an ordered array, all of them substitutional, with no pairs, clusters or compensating defects. It doesn't show whether so much can be dissolved, or how much of it would be active in a real sample. In particular, one neutral dopant can't form a negative DX centre by taking another's electron.", "formula": "Sr7Ti8O24Y", "nearest_dopants_apart_ang": 7.8, "vectors_ang": [[7.813, 0.0, 0.0], [0.0, 7.813, 0.0], [0.0, 0.0, 7.813]]}, "structure": {"method": "r²SCAN in VASP 6.6.1 (our patched build), on a k-mesh of 4×4×4, shifted off Γ, with our own optimiser. PBEsol first relaxed 6 starts with no symmetry in a cell of 80 atoms: the dopant on its site, with its neighbours moved out or in, with a bond broken in either of two ways, and shaken. r²SCAN then relaxed the lowest few there, each with the symmetry that it nearly had, and the best once more with no symmetry and a bond stretched. The lowest, and up to three others that might be lower at this concentration, were then relaxed in this cell. A form with less symmetry is taken only if it's lower by about 0.03 eV. In r²SCAN, a dopant whose valence differs from the replaced atom's began with a moment, and unless one is given lost it, or was lower without it. A hybrid's own relaxation, which wasn't run, might trap a carrier that this leaves free.", "site": "Sr site, beside 12 O", "point_group": "m-3m", "keeps_the_site's_symmetry": true, "dopant's_move_ang": 0.0, "bonds_ang": ["O 2.682", "O 2.682", "O 2.682", "O 2.682", "O 2.682", "O 2.682", "O 2.682", "O 2.682", "O 2.682", "O 2.682", "O 2.682", "O 2.682"], "the_replaced_atom's_bonds_ang": ["O 2.762", "O 2.762", "O 2.762", "O 2.762", "O 2.762", "O 2.762", "O 2.762", "O 2.762", "O 2.762", "O 2.762", "O 2.762", "O 2.762"], "atoms_near_the_dopant_ang": ["Y 0.000 0.000 0.000", "O 0.000 1.896 1.896", "O 1.896 0.000 1.896", "O 1.896 1.896 0.000", "O 0.000 1.896 -1.896", "O 1.896 0.000 -1.896", "O 0.000 -1.896 1.896", "O 1.896 -1.896 0.000", "O 0.000 -1.896 -1.896", "O -1.896 0.000 1.896", "O -1.896 1.896 0.000", "O -1.896 0.000 -1.896", "O -1.896 -1.896 0.000", "Ti 1.948 1.948 1.948", "Ti 1.948 1.948 -1.948", "Ti 1.948 -1.948 1.948", "Ti 1.948 -1.948 -1.948", "Ti -1.948 1.948 1.948", "Ti -1.948 1.948 -1.948", "Ti -1.948 -1.948 1.948", "Ti -1.948 -1.948 -1.948"], "notes": ["Some starts went lower by distorting the host throughout the cell, and those forms weren't taken."]}, "lattice_strain": {"method": "r²SCAN in VASP 6.6.1 (our patched build): the doped cell's stress, less the undoped cell's and corrected for the plane waves' cutoff and the forces left on its atoms, over the host's stiffness. This is the strain that would free the cell, to first order, averaged over the dopant's orientations. It includes the free carriers' own effect. The bands below are at the undoped lattice, and the gap's further change is the undoped host's under this strain, in r²SCAN.", "known_error": "Against measured lattices, for 17 dopants in Si, Ge, diamond, GaAs, GaSb and two oxides, the median error in the strain over the dopants' density was 0.25 Å³, or 9%, with every sign right, which passed our check. In those oxides, Nb's in SrTiO₃ was 1% too large, and Sn's in In₂O₃ 37% too small. It has no layered host.", "mean_linear_strain_percent": -0.167, "linear_strain_over_the_dopants'_density_ang3": -0.8, "gap's_further_change_eV": 0.011}, "bands": {"method": "Each method is a self-consistent run in VASP 6.6.1 (our patched build) on the structure above, with a Gaussian smearing of 0.08 eV and no spin–orbit coupling. Our own script unfolds its orbitals by projecting them on the host's Bloch states. A doped cell's band edge is where most of the weight of the host's edge state has gone, so the dopant's own states may lie in the gap beyond it. Where the dopant splits degenerate states, an edge or valley is the mean of those that fold onto one k-point of the cell. Changes are from the same cell with no dopant, and an edge's own shift is against the mean potential at the cores of the host's atoms beyond the dopant's neighbours. A share on an atom is that of the weight within all the atoms' spheres. Carriers count as free where over half of their orbital (or 35%, if that gives a whole number of them) lies on the host's few states nearest the edge, or nearly all on its nearest dozen, and the edge itself holds some. Two filled orbitals that share one such state evenly count as one. The plane waves reach 430 eV, with the PAW files O_GW, Sr_sv, Ti_sv and Y_sv. The undoped host's Fermi surface for that many carriers comes from fine k-meshes of its primitive cell, in the same method, at 0 K, and gives the rigid bands' values. The unfolded band's shift and slope at 2 pairs of k-points then give the values with the dopant, and those with the same carriers in a uniform background in its place. Those points lie away from the array's Bragg planes, on HSE06's surface for the nearest of 0.5, 1, 2 or 3 carriers in the cell. An ordered array also slows an orbital just by mixing in the host's states that it folds nearby, as a random alloy wouldn't. So the slope is divided by that which the same mixture of up to 14 of the nearest would have in the rigid bands. The Fermi level and the edges keep the array's repulsion between those states, except among nearly level ones, whose mean is taken. The optical mass is ne²/ε₀ωp², with ωp unscreened, so a measured plasma edge lies lower by about √ε∞. It has no enhancement by phonons. None of these functionals has the carriers' dynamical screening, which narrows a real doped crystal's gap, and only the hybrid has part of their exchange. The array folds host states near the conduction edge onto each other, and the dopant's self-consistent potential mixes them. The scattering potential is the root-mean-square matrix element between those that first become nearly level, about 0.09 eV from the edge and 0.80 Å⁻¹ apart, times the cell's volume. Where a second band is nearly level at the same wavevector, the mean includes the element with it too, which may be zero by symmetry. In the Born approximation the rate of scattering between them goes as its square. It isn't a mobility, and says nothing of scattering between other states. It's left out where the dopant mixes them strongly with further levels.", "known_error": "The masses missed our check against measured plasma energies: for 10 pairs of host and dopant, HSE06's median error was 32%, and the meta-GGAs' 19 to 34%. In HSE06, Mo in In₂O₃ got no mass, and counts as a miss. P in Ge was within 1%, Sn in In₂O₃ about 10% too light, C in GaAs 45% too heavy, and Nb in SrTiO₃ 65% too light. Two labs' masses for Al in ZnO themselves differ by a factor of 1.8. The rise of the absorption edge, or of the Fermi level over the valence edge, missed our check: for 10 donors in oxides and GaN, HSE06's was always above the measured one, by a median of 0.24 eV, or 82%, and the meta-GGAs' by 0.23 to 0.29 eV. It had the right order in 39 of the 41 pairs of one lab's samples that differ by over 0.05 eV. The gap's narrowing by carriers missed our check: for Si in β-Ga₂O₃ and Zn in GaAs, HSE06 gave only about 12% of that inferred from measurements, and the meta-GGAs about 5%. In our tests on F in ZnO and Al in Si, a cutoff of 620 eV with finer grids moved the meta-GGAs' change of gap, Fermi level and mass by at most 1%. For Al in 54 atoms of Si, a finer k-mesh moved HSE06's by 3%, 1% and under 1%. The array's shape matters. For 147 dopants in two shapes of cell, scaled to one concentration, r²SCAN's change of gap differed by a median of 0.012 eV (28% of it), and for one in ten by over 0.04 eV, or more than its own size. Between two shapes of cell, for 120 donors and acceptors in r²SCAN, the dopant's effect on the Fermi level differed by a median of 0.006 eV (2% of its depth), and for one in ten by over 0.04 eV (9%). Its effect on the mass differed by under 4% of the mass for nine in ten.", "HSE06, a screened hybrid": {"k_mesh": "3×3×3, through Γ", "spin": "It was run without spin.", "outcome": "Each dopant gives 1 free electron to the host's conduction band, or 2.1×10²¹ cm⁻³.", "undoped_gap_eV": 3.307, "gap_change_eV": 0.148, "conduction_edge": {"shift_eV": 0.041, "weight_kept_percent": 99, "on_the_dopant_percent": 1.3}, "valence_edge": {"shift_eV": -0.107, "weight_kept_percent": 98, "on_the_dopant_percent": 0.3}, "free_electrons": {"with_the_dopant": {"fermi_level_above_the_conduction_edge_eV": 0.267, "fermi_level_above_the_valence_edge_eV": 3.723, "optical_mass_in_electron_masses": 0.734, "unscreened_plasma_energy_eV": 1.98}, "undoped_in_a_uniform_background": {"gap_change_eV": 0.125, "fermi_level_above_the_conduction_edge_eV": 0.262, "optical_mass_in_electron_masses": 0.713, "unscreened_plasma_energy_eV": 2.01}, "undoped_with_rigid_bands": {"fermi_level_above_the_conduction_edge_eV": 0.242, "optical_mass_in_electron_masses": 0.727, "unscreened_plasma_energy_eV": 1.99, "states_at_the_fermi_level_per_eV_cm3": 1.5e+22}}, "band_at_the_fermi_surface": {"slope_over_the_undoped_band's": 0.99, "at_each_pair_of_k_points": [0.98, 1.0], "with_only_the_seven_nearest_put_down_to_the_array": 0.99, "with_the_array's_own_slowing": 0.99, "weight_kept_percent": 99, "on_the_dopant_percent": 0.6, "mostly_in_its_shell": "d", "on_the_replaced_atom_when_undoped_percent": 0.2}, "scattering_potential_for_electrons_eV_ang3": 7.0}, "r²SCAN, a meta-GGA": {"k_mesh": "6×6×6, shifted off Γ", "spin": "It was run without spin.", "outcome": "Each dopant gives 1 free electron to the host's conduction band, or 2.1×10²¹ cm⁻³.", "undoped_gap_eV": 2.279, "gap_change_eV": 0.203, "conduction_edge": {"shift_eV": 0.104, "weight_kept_percent": 99, "on_the_dopant_percent": 1.1}, "valence_edge": {"shift_eV": -0.099, "weight_kept_percent": 98, "on_the_dopant_percent": 0.2}, "free_electrons": {"with_the_dopant": {"fermi_level_above_the_conduction_edge_eV": 0.23, "fermi_level_above_the_valence_edge_eV": 2.713, "optical_mass_in_electron_masses": 0.814, "unscreened_plasma_energy_eV": 1.88}, "undoped_in_a_uniform_background": {"gap_change_eV": 0.177, "fermi_level_above_the_conduction_edge_eV": 0.227, "optical_mass_in_electron_masses": 0.789, "unscreened_plasma_energy_eV": 1.91}, "undoped_with_rigid_bands": {"fermi_level_above_the_conduction_edge_eV": 0.22, "optical_mass_in_electron_masses": 0.782, "unscreened_plasma_energy_eV": 1.92, "states_at_the_fermi_level_per_eV_cm3": 1.6e+22}, "rigid_bands'_change_with_spin_orbit_coupling": {"fermi_level's_depth_eV": 0.01, "optical_mass_percent": 0}}, "band_at_the_fermi_surface": {"slope_over_the_undoped_band's": 0.96, "at_each_pair_of_k_points": [0.95, 0.97], "with_only_the_seven_nearest_put_down_to_the_array": 0.96, "with_the_array's_own_slowing": 0.96, "weight_kept_percent": 99, "on_the_dopant_percent": 0.6, "mostly_in_its_shell": "d", "on_the_replaced_atom_when_undoped_percent": 0.1}, "scattering_potential_for_electrons_eV_ang3": 6.0}, "TASK, a meta-GGA made for band gaps": {"k_mesh": "6×6×6, shifted off Γ", "spin": "It was run without spin.", "outcome": "Each dopant gives 1 free electron to the host's conduction band, or 2.1×10²¹ cm⁻³.", "undoped_gap_eV": 2.708, "gap_change_eV": 0.234, "conduction_edge": {"shift_eV": 0.125, "weight_kept_percent": 99, "on_the_dopant_percent": 0.9}, "valence_edge": {"shift_eV": -0.109, "weight_kept_percent": 98, "on_the_dopant_percent": 0.2}, "free_electrons": {"with_the_dopant": {"fermi_level_above_the_conduction_edge_eV": 0.212, "fermi_level_above_the_valence_edge_eV": 3.154, "optical_mass_in_electron_masses": 0.836, "unscreened_plasma_energy_eV": 1.86}, "undoped_in_a_uniform_background": {"gap_change_eV": 0.203, "fermi_level_above_the_conduction_edge_eV": 0.21, "optical_mass_in_electron_masses": 0.805, "unscreened_plasma_energy_eV": 1.89}, "undoped_with_rigid_bands": {"fermi_level_above_the_conduction_edge_eV": 0.203, "optical_mass_in_electron_masses": 0.801, "unscreened_plasma_energy_eV": 1.9, "states_at_the_fermi_level_per_eV_cm3": 1.7e+22}}, "band_at_the_fermi_surface": {"slope_over_the_undoped_band's": 0.96, "at_each_pair_of_k_points": [0.96, 0.96], "with_only_the_seven_nearest_put_down_to_the_array": 0.96, "with_the_array's_own_slowing": 0.96, "weight_kept_percent": 99, "on_the_dopant_percent": 0.4, "on_the_replaced_atom_when_undoped_percent": 0.1}, "scattering_potential_for_electrons_eV_ang3": 5.0}, "LAK, a meta-GGA made for gaps and bonding": {"k_mesh": "6×6×6, shifted off Γ", "spin": "It was run without spin.", "outcome": "Each dopant gives 1 free electron to the host's conduction band, or 2.1×10²¹ cm⁻³.", "undoped_gap_eV": 2.488, "gap_change_eV": 0.206, "conduction_edge": {"shift_eV": 0.105, "weight_kept_percent": 99, "on_the_dopant_percent": 1.2}, "valence_edge": {"shift_eV": -0.1, "weight_kept_percent": 98, "on_the_dopant_percent": 0.2}, "free_electrons": {"with_the_dopant": {"fermi_level_above_the_conduction_edge_eV": 0.225, "fermi_level_above_the_valence_edge_eV": 2.918, "optical_mass_in_electron_masses": 0.848, "unscreened_plasma_energy_eV": 1.85}, "undoped_in_a_uniform_background": {"gap_change_eV": 0.181, "fermi_level_above_the_conduction_edge_eV": 0.221, "optical_mass_in_electron_masses": 0.823, "unscreened_plasma_energy_eV": 1.87}, "undoped_with_rigid_bands": {"fermi_level_above_the_conduction_edge_eV": 0.214, "optical_mass_in_electron_masses": 0.817, "unscreened_plasma_energy_eV": 1.88, "states_at_the_fermi_level_per_eV_cm3": 1.7e+22}}, "band_at_the_fermi_surface": {"slope_over_the_undoped_band's": 0.96, "at_each_pair_of_k_points": [0.95, 0.97], "with_only_the_seven_nearest_put_down_to_the_array": 0.96, "with_the_array's_own_slowing": 0.96, "weight_kept_percent": 99, "on_the_dopant_percent": 0.6, "mostly_in_its_shell": "d", "on_the_replaced_atom_when_undoped_percent": 0.1}, "scattering_potential_for_electrons_eV_ang3": 6.0}, "agreement": "The methods agree on the number of free carriers. At the undoped lattice the gap widens in HSE06, r²SCAN, TASK and LAK. Against the rigid bands', the optical mass changes by no more than 8% in HSE06, r²SCAN, TASK and LAK."}, "run_times": ["PBEsol relaxation of a doped cell in VASP, 6 runs (80 atoms): 1,865 to 2,684 s each on 8 vCPUs (AMD EPYC, Intel Xeon).", "r²SCAN relaxation of a doped cell in VASP, 4 runs (80 atoms): 760 to 9,723 s each on 32 vCPUs (AMD EPYC, Intel Xeon).", "r²SCAN relaxation of a doped cell in VASP (40 atoms): 523 s on 8 vCPUs (AMD EPYC).", "r²SCAN bands of the doped cell in VASP (40 atoms): 339 s on 16 vCPUs (AMD EPYC).", "r²SCAN stress of the doped cell in VASP (40 atoms): 449 s on 8 vCPUs (AMD EPYC).", "r²SCAN stress of the undoped cell in VASP (40 atoms): 393 s on 16 vCPUs (AMD EPYC).", "r²SCAN bands of the undoped cell in VASP (40 atoms): 291 s on 16 vCPUs (AMD EPYC).", "r²SCAN bands of the undoped cell with carriers in a uniform background in VASP (40 atoms): 256 s on 16 vCPUs (AMD EPYC).", "TASK bands of the doped cell in VASP (40 atoms): 237 s on 16 vCPUs (AMD EPYC).", "TASK bands of the undoped cell in VASP (40 atoms): 344 s on 16 vCPUs (AMD EPYC).", "TASK bands of the undoped cell with carriers in a uniform background in VASP (40 atoms): 727 s on 16 vCPUs (AMD EPYC).", "LAK bands of the doped cell in VASP (40 atoms): 384 s on 16 vCPUs (AMD EPYC).", "LAK bands of the undoped cell in VASP (40 atoms): 421 s on 16 vCPUs (AMD EPYC).", "LAK bands of the undoped cell with carriers in a uniform background in VASP (40 atoms): 198 s on 16 vCPUs (AMD EPYC).", "HSE06 bands of the doped cell in VASP (40 atoms): 3,063 s on 32 vCPUs (AMD EPYC).", "HSE06 bands of the undoped cell in VASP (40 atoms): 2,588 s on 32 vCPUs (AMD EPYC).", "HSE06 bands of the undoped cell with carriers in a uniform background in VASP (40 atoms): 2,263 s on 32 vCPUs (Intel Xeon)."]}